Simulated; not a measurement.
{"subject": "A step of wet etching: the Si–N bond of Si(OH)₃–NH₂, attacked in water by HF₂⁻, with 2 further water molecules", "context": "The cluster is a free molecule that stands for one site of silicon nitride, with no lattice to hold it. The etchant is met in buffered and dilute HF. Clusters and etchants are crossed systematically, so this needn't be a workable etch, and one step's rate isn't a film's etch rate.", "cluster_smiles": "O[Si:1](O)(O)[NH2:2]", "etchant_smiles": "[F-:3].F", "numbered_atoms": "1 is the centre, 2 leaves it, and 3 or an atom like it attacks. Protons on N, O, S and halogens are free to move, so the names are of the starting forms.", "total_charge": -1, "method": {"search": "A learned potential (OrbMol-v2), with a correction for the solvent that we fitted to DFT, searched at random for the complexes, intermediates and saddles, with protons passing directly or by way of the other molecules. It kept only paths on which the named etchant breaks the named bond, though a water may bind the centre too, and which leave the cluster's other bonds whole. So an attack by another of the molecules, on another bond or on a capping group may be faster. Most of that search ran on a quicker network that we taught to copy the potential, which then refined the lowest. All structures are closed shells, so no path by way of radicals, or of the solid's own electrons and holes, was searched.", "structures_and_vibrations": "B3LYP-D4 in PySCF, in a C-PCM continuum of water with SMD's radii (but at least 2 Å for metals), then converged the lowest candidates, followed each saddle downhill to both its ends by relaxations in short steps, and gave the vibrations, by differences of its forces. Its basis is def2-SVP on H to F, and def2-TZVP on heavier atoms without the main groups' f functions, with diffuse functions on N, chalcogens and halogens. Every structure, vibration and energy here is from DFT or beyond. ", "energies": "Final energies are single points by PySCF, in the def2-TZVPD basis with density fitting, in SMD's continuum of water at 25 °C, with SMD18's radii for Br and I and at least 2 Å for each metal. Elements past Kr have def2's scalar-relativistic core potentials, and there is no other relativity, no spin–orbit coupling and no counterpoise correction. The second continuum is C-PCM, with 1.2 times the van der Waals radii (1.32 Å for H, and at least 2.4 Å for metals) and no surface tensions. The values in a vacuum are on the same structures. There most ions with two or more negative charges don't bind their last electrons, which only the basis holds in. CCSD(T) is a composite estimate of its basis limit in a vacuum, with ωB97M-V's solvation energy added: Hartree–Fock in quadruple zeta, MP2's correlation extrapolated from triple and quadruple zeta (both by PySCF), and Psi4's DLPNO-CCSD(T) less its local MP2 in triple zeta, with its normal cut-offs, but for a tight one on pairs and looser ones on triples. The bases are jun-cc-pV(n+d)Z for H, B to F and Al to Cl, cc-pwCVnZ for the d block, and aug-cc-pwCVnZ less its highest diffuse shell for the heavier p block, with core potentials from Cu on. The d block's outer cores and the heavier p block's d shells are correlated, and other cores are frozen. On 14 small reactions of ours, the local approximation was 0.014 eV (0.6% of their mean size) from canonical CCSD(T) on average, and at most 0.04 eV (3%), and bound every complex a little too weakly.", "charges_and_bond_orders": "Charges, Wiberg's bond orders (both in intrinsic atomic orbitals) and frontier levels are ωB97M-V's in SMD. Atoms are numbered by their lines in that point's own structure, and angles are in degrees.", "free_energies": "A free energy adds to each method's energy the zero-point and thermal terms of a rigid rotor and harmonic oscillator, with Grimme's free-rotor entropy for soft modes, at 1 mol/L. Each state is the lowest arrangement that was found for it, with no symmetry number or entropy of conformers, so values are for one bond. Changes of conformer and of hydrogen bonds, the moves of protons away from an intermediate's centre or within the reactants' and products' complexes, and a metal's uptake of water are all taken to be fast.", "barriers_and_rates": "The barrier is the largest rise in free energy along the path, from the separate reactants, their complex, or any intermediate that is reached before that rise's top. B3LYP-D4, with estimated thermal terms, judges which minima off the path are so reached. But where such a minimum seemed deep enough to raise the barrier, and its way in lay within about 30 kJ/mol of that top, ωB97M-V at 25 °C settles it for all methods. Every method's barrier is along the path that is lowest by ωB97M-V, which needn't be its own lowest. Rates are Eyring's, with no tunnelling or recrossing. The continuum is that of pure water at 25 °C at every temperature, which is a rough stand-in for a hot or concentrated bath, and its own entropy is counted in the energy. Bringing molecules together costs a gas's entropy here, so a barrier from the separate reactants probably grows too fast with temperature, by roughly 15 kJ/mol in 100 K, and these rates give no reliable activation energy."}, "known_errors": "These calculations missed their check against measurements, in every method. On 31 measured rates of molecules in water, ωB97M-V's barriers are 13 kJ/mol (17%) off on average, which is over a hundredfold in rate. It orders 49 of 53 clearly different pairs of molecules' rates rightly, but its differences are about as far off as the measured ones are large. Against 19 etch rates of Si, Ge and their compounds, each taken as one site's barrier, it's 27 kJ/mol (30%) off, and orders only 16 of 21 clear pairs rightly, so it doesn't predict selectivities. Its 22 activation energies are 30 kJ/mol (51%) too low on average. No molecule tested an oxidation, fluoride's attack on Si, or any bond of Si or Ge but Si–O, and nothing tested HfO₂, ZrO₂, a low-k film or any III–V compound but AlN. For Si–N bonds, ωB97M-V's barriers are 38 kJ/mol (40%) too low on average against six etch rates of silicon nitride, and they wrongly make it faster than silica in dilute HF. In our own tests, three new searches in place of the one, with an earlier and less thorough way of following them up, moved 102 barriers by 4 kJ/mol (6%) on average, 13 of them by over 10, and by at most 26. Converging and vibrating the structures again in a triple-zeta basis on every atom moved 21 smaller cases' barriers by 1.2 kJ/mol (1.4%) on average, and by at most 4. The forces leave out the grid's response. Adding it, on a finer grid, moved 34 structures' free energies by 0.3 kJ/mol on average (0.4% of a typical barrier), and by at most 3.", "separate_reactants": {"about": "The zero of every level is the cluster alone at 1 mol/L, and the etchant together with its waters at 1 mol/L, each in the continuum. The etchant's waters are arranged as in a further search, for forms with fewer hydrogen bonds, whose softer vibrations lower the free energy. ", "cluster": {"centre": "Si2", "centre's_charge": 1.91, "centre's_neighbours": [{"atoms": "Si2–N1", "group": "NH₂, which leaves", "length_ang": 1.694, "bond_order": 0.83, "charge": -1.07, "hydrogen_bonds_accepted": 0}, {"atoms": "Si2–O3", "group": "OH", "length_ang": 1.649, "bond_order": 0.73, "charge": -0.92, "hydrogen_bonds_accepted": 0, "angle_from_the_leaving_atom": 118}, {"atoms": "Si2–O4", "group": "OH", "length_ang": 1.646, "bond_order": 0.74, "charge": -0.92, "hydrogen_bonds_accepted": 0, "angle_from_the_leaving_atom": 104}, {"atoms": "Si2–O5", "group": "OH", "length_ang": 1.644, "bond_order": 0.73, "charge": -0.92, "hydrogen_bonds_accepted": 0, "angle_from_the_leaving_atom": 111}], "highest_filled_eV": -10.012, "lowest_empty_eV": 0.642}, "etchant_with_its_waters": {"molecules": "HF₂⁻ + 2 H₂O", "highest_filled_eV": -11.267, "imaginary_modes_counted_as_real_per_cm": ["16i", "4i"]}}, "mechanism": "associative: the centre takes a new group, and the bond breaks afterwards", "lowest_path_found": [{"point": "the reactants' complex", "molecules": "SiH₆NO₃⁺ + 2 F⁻ + 2 H₂O", "free_energy_at_25_C_kJ_per_mol": {"ωB97M-V": 23.8, "PBE0-D3(BJ)": 15.5, "r²SCAN-D4": 4.7, "LC-ωPBE-D3(BJ)": 24.1, "CCSD(T)": 31.2, "ωB97M-V in C-PCM": 27.6}, "energy_without_thermal_terms_by_ωB97M-V_kJ_per_mol": -62.8, "centre": "Si2", "centre's_charge": 1.94, "centre's_neighbours": [{"atoms": "Si2–N5", "group": "NH₃, which leaves", "length_ang": 1.839, "bond_order": 0.52, "charge": -0.82, "hydrogen_bonds_accepted": 0}, {"atoms": "Si2–O1", "group": "OH", "length_ang": 1.602, "bond_order": 0.84, "charge": -0.96, "hydrogen_bonds_accepted": 0, "angle_from_the_leaving_atom": 105}, {"atoms": "Si2–O3", "group": "OH", "length_ang": 1.627, "bond_order": 0.78, "charge": -0.91, "hydrogen_bonds_accepted": 0, "angle_from_the_leaving_atom": 107}, {"atoms": "Si2–O4", "group": "OH", "length_ang": 1.603, "bond_order": 0.84, "charge": -0.96, "hydrogen_bonds_accepted": 0, "angle_from_the_leaving_atom": 105}]}, {"point": "saddle 1", "what": "Between the two ends of its descents, Si2–F7 forms.", "unstable_mode_per_cm": "131i", "that_mode_mostly_changes": ["Si2–F7"], "free_energy_at_25_C_kJ_per_mol": {"ωB97M-V": 48.8, "PBE0-D3(BJ)": 48.4, "r²SCAN-D4": 35.1, "LC-ωPBE-D3(BJ)": 52.2, "CCSD(T)": 58.0, "ωB97M-V in C-PCM": 54.1}, "energy_without_thermal_terms_by_ωB97M-V_kJ_per_mol": -35.8, "centre": "Si2", "centre's_charge": 1.9, "centre's_neighbours": [{"atoms": "Si2–N5", "group": "NH₃, which leaves", "length_ang": 1.872, "bond_order": 0.49, "charge": -0.78, "hydrogen_bonds_accepted": 0}, {"atoms": "Si2–O1", "group": "OH", "length_ang": 1.64, "bond_order": 0.75, "charge": -0.92, "hydrogen_bonds_accepted": 0, "angle_from_the_leaving_atom": 95}, {"atoms": "Si2–O3", "group": "OH", "length_ang": 1.625, "bond_order": 0.79, "charge": -0.93, "hydrogen_bonds_accepted": 0, "angle_from_the_leaving_atom": 95}, {"atoms": "Si2–O4", "group": "OH", "length_ang": 1.601, "bond_order": 0.85, "charge": -0.98, "hydrogen_bonds_accepted": 0, "angle_from_the_leaving_atom": 101}, {"atoms": "Si2–F7", "group": "F", "length_ang": 2.439, "bond_order": 0.15, "charge": -0.69, "hydrogen_bonds_accepted": 2, "angle_from_the_leaving_atom": 169}]}, {"point": "intermediate 1", "what": "an adduct", "molecules": "SiH₆NO₃F + F⁻ + 2 H₂O", "free_energy_at_25_C_kJ_per_mol": {"ωB97M-V": -14.4, "PBE0-D3(BJ)": -11.9, "r²SCAN-D4": -21.5, "LC-ωPBE-D3(BJ)": -9.9, "CCSD(T)": -14.4, "ωB97M-V in C-PCM": -9.6}, "energy_without_thermal_terms_by_ωB97M-V_kJ_per_mol": -107.1, "centre": "Si2", "centre's_charge": 1.91, "centre's_neighbours": [{"atoms": "Si2–N5", "group": "NH₃, which leaves", "length_ang": 1.929, "bond_order": 0.45, "charge": -0.79, "hydrogen_bonds_accepted": 0}, {"atoms": "Si2–O1", "group": "OH", "length_ang": 1.676, "bond_order": 0.69, "charge": -0.9, "hydrogen_bonds_accepted": 1, "angle_from_the_leaving_atom": 88}, {"atoms": "Si2–O3", "group": "OH", "length_ang": 1.671, "bond_order": 0.71, "charge": -0.93, "hydrogen_bonds_accepted": 0, "angle_from_the_leaving_atom": 87}, {"atoms": "Si2–O4", "group": "OH", "length_ang": 1.676, "bond_order": 0.69, "charge": -0.9, "hydrogen_bonds_accepted": 1, "angle_from_the_leaving_atom": 88}, {"atoms": "Si2–F6", "group": "F", "length_ang": 1.719, "bond_order": 0.51, "charge": -0.65, "hydrogen_bonds_accepted": 0, "angle_from_the_leaving_atom": 180}]}, {"point": "saddle 2", "what": "Between the two ends of its descents, Si2–N5 breaks.", "unstable_mode_per_cm": "93i", "that_mode_mostly_changes": ["Si2–N5"], "free_energy_at_25_C_kJ_per_mol": {"ωB97M-V": -2.0, "PBE0-D3(BJ)": 1.4, "r²SCAN-D4": -11.8, "LC-ωPBE-D3(BJ)": 9.0, "CCSD(T)": 0.0, "ωB97M-V in C-PCM": -5.9}, "energy_without_thermal_terms_by_ωB97M-V_kJ_per_mol": -82.9, "centre": "Si2", "centre's_charge": 1.95, "centre's_neighbours": [{"atoms": "Si2–N5", "group": "NH₃, which leaves", "length_ang": 2.659, "bond_order": 0.14, "charge": -0.85, "hydrogen_bonds_accepted": 0}, {"atoms": "Si2–O1", "group": "OH", "length_ang": 1.649, "bond_order": 0.73, "charge": -0.92, "hydrogen_bonds_accepted": 0, "angle_from_the_leaving_atom": 79}, {"atoms": "Si2–O3", "group": "OH", "length_ang": 1.624, "bond_order": 0.78, "charge": -0.94, "hydrogen_bonds_accepted": 0, "angle_from_the_leaving_atom": 83}, {"atoms": "Si2–O4", "group": "OH", "length_ang": 1.625, "bond_order": 0.78, "charge": -0.95, "hydrogen_bonds_accepted": 0, "angle_from_the_leaving_atom": 82}, {"atoms": "Si2–F7", "group": "F", "length_ang": 1.641, "bond_order": 0.56, "charge": -0.62, "hydrogen_bonds_accepted": 0, "angle_from_the_leaving_atom": 175}]}, {"point": "the products' complex", "molecules": "SiH₂O₃F⁻ + NH₄⁺ + F⁻ + 2 H₂O", "free_energy_at_25_C_kJ_per_mol": {"ωB97M-V": -25.9, "PBE0-D3(BJ)": -30.2, "r²SCAN-D4": -42.7, "LC-ωPBE-D3(BJ)": -20.7, "CCSD(T)": -25.0, "ωB97M-V in C-PCM": -20.0}, "energy_without_thermal_terms_by_ωB97M-V_kJ_per_mol": -110.2, "centre": "Si2", "centre's_charge": 1.92, "centre's_neighbours": [{"atoms": "Si2–N5", "group": "NH₄, which leaves", "length_ang": 3.63, "bond_order": 0, "charge": -0.64, "hydrogen_bonds_accepted": 0}, {"atoms": "Si2–O1", "group": "O", "length_ang": 1.578, "bond_order": 0.99, "charge": -1.12, "hydrogen_bonds_accepted": 2}, {"atoms": "Si2–O3", "group": "OH", "length_ang": 1.655, "bond_order": 0.71, "charge": -0.93, "hydrogen_bonds_accepted": 0}, {"atoms": "Si2–O4", "group": "OH", "length_ang": 1.633, "bond_order": 0.76, "charge": -0.97, "hydrogen_bonds_accepted": 0}, {"atoms": "Si2–F7", "group": "F", "length_ang": 1.642, "bond_order": 0.57, "charge": -0.62, "hydrogen_bonds_accepted": 0}]}], "barrier": {"at_25_C_kJ_per_mol": {"ωB97M-V": 48.8, "PBE0-D3(BJ)": 48.4, "r²SCAN-D4": 35.1, "LC-ωPBE-D3(BJ)": 52.2, "CCSD(T)": 58.0, "ωB97M-V in C-PCM": 54.1}, "range_over_the_methods_kJ_per_mol": 22.9, "that_range_as_percent_of_ωB97M-V's_barrier": 47, "by_ωB97M-V_it_runs": "from the separate reactants to saddle 1", "its_parts_by_ωB97M-V_kJ_per_mol": {"energy_in_a_vacuum": 33.9, "the_continuum": -69.8, "zero_point_energy": 23.1, "thermal_enthalpy": -7.2, "minus_T_times_entropy": 68.8}, "the_same_rise_by_the_structures'_B3LYP-D4_kJ_per_mol": 45.2}, "rates": [{"celsius": 25, "barrier_by_ωB97M-V_kJ_per_mol": 48.8, "log10_of_the_rate_per_second_with_1_mol_per_L_of_etchant": {"ωB97M-V": 4.2, "PBE0-D3(BJ)": 4.3, "r²SCAN-D4": 6.6, "LC-ωPBE-D3(BJ)": 3.7, "CCSD(T)": 2.6, "ωB97M-V in C-PCM": 3.3}, "log10_of_the_dilute_rate_constant_from_the_separate_reactants_by_ωB97M-V_L_per_mol_s": 4.2}, {"celsius": 80, "barrier_by_ωB97M-V_kJ_per_mol": 61.3, "log10_of_the_rate_per_second_with_1_mol_per_L_of_etchant": {"ωB97M-V": 3.8, "PBE0-D3(BJ)": 3.9, "r²SCAN-D4": 5.8, "LC-ωPBE-D3(BJ)": 3.3, "CCSD(T)": 2.4, "ωB97M-V in C-PCM": 3.0}}], "ways_into_side_wells": [{"from": "the reactants' complex", "to": "an adduct", "point": "saddle 3", "what": "Between the two ends of its descents, Si2–O9 forms and H19 moves from O9 to F6.", "unstable_mode_per_cm": "148i", "that_mode_mostly_changes": ["Si2–O9"], "free_energy_at_25_C_kJ_per_mol": {"ωB97M-V": 53.8, "PBE0-D3(BJ)": 52.7, "r²SCAN-D4": 42.6, "LC-ωPBE-D3(BJ)": 55.1, "CCSD(T)": 61.7, "ωB97M-V in C-PCM": 53.6}, "energy_without_thermal_terms_by_ωB97M-V_kJ_per_mol": -28.3, "centre": "Si2", "centre's_charge": 1.88, "centre's_neighbours": [{"atoms": "Si2–N5", "group": "NH₃, which leaves", "length_ang": 1.875, "bond_order": 0.51, "charge": -0.79, "hydrogen_bonds_accepted": 0}, {"atoms": "Si2–O1", "group": "OH", "length_ang": 1.631, "bond_order": 0.78, "charge": -0.96, "hydrogen_bonds_accepted": 0, "angle_from_the_leaving_atom": 98}, {"atoms": "Si2–O3", "group": "OH", "length_ang": 1.621, "bond_order": 0.81, "charge": -0.95, "hydrogen_bonds_accepted": 0, "angle_from_the_leaving_atom": 96}, {"atoms": "Si2–O4", "group": "OH", "length_ang": 1.644, "bond_order": 0.74, "charge": -0.92, "hydrogen_bonds_accepted": 0, "angle_from_the_leaving_atom": 95}, {"atoms": "Si2–O9", "group": "OH₂", "length_ang": 2.353, "bond_order": 0.2, "charge": -0.77, "hydrogen_bonds_accepted": 0, "angle_from_the_leaving_atom": 177}]}], "net_reaction": {"about": "That bond's reaction with the neutral reagent, between separate molecules in the continuum with no explicit water, each at 1 mol/L but for water, which is pure. Against eight measured equilibria, ωB97M-V's net reactions are 28 kJ/mol (109%) too favourable for the four in which HF replaces a borate's OH, and 6 (47%) off on average for the rest. Against the NBS tables (Wagman et al., J. Phys. Chem. Ref. Data 11, Suppl. 2, 1982), ωB97M-V in SMD hydrates a lone HF 14 kJ/mol (43%) too weakly, and a water 4 kJ/mol (16%) too strongly, which by itself makes the side with HF too high.", "smiles": "F + N[Si](O)(O)O >> N + O[Si](O)(O)F", "free_energy_at_25_C_kJ_per_mol": {"ωB97M-V": -78.5, "PBE0-D3(BJ)": -75.1, "r²SCAN-D4": -83.5, "LC-ωPBE-D3(BJ)": -74.2, "CCSD(T)": -80.0, "ωB97M-V in C-PCM": -81.8}, "energy_without_thermal_terms_by_ωB97M-V_kJ_per_mol": -76.3}, "other_saddles_or_held_points": {"about": "These are the structures' own B3LYP-D4 energies, with no thermal terms, above the reactants' complex. None is on the paths above.", "list": [{"between": ["intermediate 1", "an adduct"], "is_a_saddle": true, "energy_kJ_per_mol": 49.7, "changing_bonds_ang": ["O–H 1.19", "F–H 1.03", "O–H 1.37", "O–H 1.03", "O–H 1.24", "O–H 1.55"]}, {"between": ["the reactants' complex", "an adduct"], "is_a_saddle": true, "energy_kJ_per_mol": 58.4, "changing_bonds_ang": ["Si–F 2.25"]}]}, "starts_in_the_search": 9728, "series": ["Si–NH₂, with NH₂ or OH on the centre, in which what changes is the number of OH groups on the centre", "Si(OH)₃ bound to N, in which what changes is the group that leaves", "M(OH)₃–NH₂, in which what changes is the element M", "Si(OH)₃–NH₂ with each etchant"], "structures_ang": {"the separate cluster": ["N -0.417 1.092 0.897", "Si 0.075 -0.104 -0.197", "O 1.586 -0.743 -0.027", "O -1.065 -1.280 -0.042", "O 0.206 0.508 -1.717", "H -0.840 0.843 1.788", "H 0.068 1.985 0.951", "H 1.810 -1.150 0.822", "H -0.874 -2.156 -0.409", "H -0.549 1.004 -2.066"], "the reactants' complex": ["O 1.154 -0.740 -1.307", "Si 0.970 -1.193 0.218", "O 2.054 -2.370 0.510", "O -0.488 -1.579 0.761", "N 1.474 0.267 1.216", "F -2.301 0.074 0.755", "F -0.037 1.242 -2.135", "O -2.516 0.218 -1.925", "O -0.531 2.028 0.361", "H 0.660 0.092 -1.684", "H 1.443 0.097 2.229", "H -1.273 -0.897 0.767", "H 2.420 0.603 0.996", "H 0.804 1.058 1.011", "H 1.959 -2.921 1.303", "H -2.533 0.138 -0.943", "H -1.624 0.601 -2.098", "H -1.274 1.407 0.567", "H -0.360 1.875 -0.602"], "saddle 1": ["O -0.886 -0.368 1.527", "Si -0.715 0.464 0.123", "O -1.520 -0.023 -1.202", "O 0.616 1.317 -0.132", "N -1.933 1.809 0.587", "F 2.502 1.411 1.377", "F 0.611 -1.558 -0.195", "O -0.328 -2.104 -2.483", "O 2.907 -1.188 1.078", "H -0.370 -1.194 1.483", "H -2.881 1.448 0.754", "H 1.429 1.354 0.542", "H -2.015 2.520 -0.149", "H -1.652 2.304 1.442", "H -1.145 -0.747 -1.766", "H 0.185 -2.017 -1.625", "H 0.284 -1.829 -3.182", "H 2.835 -0.213 1.239", "H 2.075 -1.389 0.583"], "intermediate 1": ["O 1.214 1.302 -0.007", "Si 1.080 -0.113 0.882", "O 1.128 -0.042 2.550", "O 0.696 -1.557 0.123", "N -0.812 0.234 1.015", "F 2.766 -0.423 0.764", "F -2.366 0.381 -1.279", "O -0.520 1.988 -2.156", "O -1.476 -2.039 -1.642", "H 2.120 1.507 -0.282", "H 2.010 -0.178 2.926", "H 1.467 -2.085 -0.132", "H -0.986 1.117 1.503", "H -1.275 -0.491 1.572", "H -1.271 1.391 -1.886", "H 0.139 1.828 -1.450", "H -1.336 0.288 0.112", "H -0.699 -1.976 -1.050", "H -1.878 -1.131 -1.563"], "saddle 2": ["O 1.645 -1.618 -1.857", "Si 0.310 -1.715 -0.895", "O 0.534 -1.778 0.712", "O -1.063 -1.058 -1.467", "N 0.986 0.838 -0.581", "F -0.944 1.994 1.427", "F 0.009 -3.302 -1.185", "O 0.384 0.151 2.551", "O -2.311 1.093 -0.505", "H 0.935 1.359 -1.459", "H 0.518 -0.986 1.315", "H -1.459 -0.226 -1.085", "H 0.353 1.308 0.076", "H 1.932 0.976 -0.216", "H 2.061 -0.747 -1.896", "H 1.245 0.525 2.787", "H -0.141 0.916 2.152", "H -3.172 0.802 -0.170", "H -1.820 1.466 0.297"], "the products' complex": ["O 0.642 -0.798 -1.219", "Si -0.727 -1.534 -0.944", "O -1.394 -2.342 -2.225", "O -1.967 -0.620 -0.402", "N 0.569 1.856 -0.883", "F -1.381 1.510 0.891", "F -0.493 -2.697 0.192", "O 0.259 0.594 2.680", "O 2.204 -0.588 1.008", "H -0.200 1.906 -0.163", "H -0.798 -2.895 -2.750", "H -1.758 0.210 0.124", "H 0.672 0.817 -1.123", "H 1.443 2.221 -0.495", "H 0.317 2.400 -1.713", "H -0.409 0.942 2.024", "H -0.213 -0.081 3.189", "H 1.676 -0.713 0.178", "H 1.558 -0.190 1.632"], "saddle 3": ["O 0.835 0.892 0.680", "Si -0.429 0.705 -0.334", "O -0.465 -0.559 -1.348", "O -1.309 2.046 -0.697", "N -1.666 0.020 0.897", "F 1.074 -0.384 -3.306", "F 0.330 -0.658 2.611", "O 1.021 -2.940 1.575", "O 1.051 1.678 -1.882", "H 0.763 0.319 1.511", "H 0.768 -2.080 2.012", "H -0.893 2.637 -1.343", "H -1.136 -0.431 1.678", "H -2.252 0.749 1.318", "H -2.301 -0.676 0.491", "H 0.145 -0.570 -2.165", "H 1.361 -3.494 2.292", "H 1.902 1.817 -1.440", "H 1.200 0.931 -2.550"]}, "run_times": ["search by a learned potential (OrbMol-v2) plus a model of solvation, 3 runs (9 to 19 atoms): 114 to 937 s each on 16 vCPUs (AMD EPYC, Intel Xeon).", "convergence of saddles, with the descents to their ends, by B3LYP-D4 in C-PCM water, in PySCF, 5 runs (19 atoms): 293 to 401 s each on 8 vCPUs (AMD EPYC).", "relaxation of the lowest candidates by B3LYP-D4 in C-PCM water, in PySCF, 3 runs (19 atoms): 150 to 195 s each on 8 vCPUs (AMD EPYC).", "vibrations by B3LYP-D4 in C-PCM water, in PySCF, 6 runs (19 atoms): 191 to 293 s each on 16 vCPUs (AMD EPYC, Intel Xeon).", "def2-TZVPD single points in PySCF, in four functionals in SMD water, and in ωB97M-V also in C-PCM and a vacuum, 14 runs (2 to 19 atoms): 11 to 410 s each on 4 vCPUs (AMD EPYC, Intel Xeon).", "search by a learned potential (OrbMol-v2) plus a model of solvation, 4 runs (2 to 10 atoms): 11 to 237 s each on 4 vCPUs (AMD EPYC).", "relaxation of the lowest candidates by B3LYP-D4 in C-PCM water, in PySCF, 7 runs (2 to 10 atoms): 12 to 100 s each on 4 vCPUs (AMD EPYC, Intel Xeon).", "vibrations by B3LYP-D4 in C-PCM water, in PySCF, 7 runs (2 to 10 atoms): 7 to 106 s each on 4 vCPUs (AMD EPYC)."]}